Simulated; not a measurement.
{"formula": "UO2(IO3)2", "space_group": "P2_1/c", "property": "refractive index and optical absorption", "method": {"name": "r²SCAN by independent particles, moved to HSE06's gap, without excitons, local fields, phonons or spin–orbit coupling", "program": "dft", "known_error": "In our tests on 54 crystals with direct gaps over 1.2 eV, it missed the refractive index measured below the gap by 3% on average, while Abbe numbers were about a quarter too high, and absorption near the edge was often only half the measured."}, "notes": ["The onsets share the error of HSE06's gap.", "The remaining notes are on the crystal's structure and ground state.", "Where empty 5f levels set the gap, that in r²SCAN can be far narrower than a hybrid functional's, and we haven't tested it against measurement.", "With spin–orbit coupling a gap in r²SCAN is usually too narrow, so it needn't be nearer the real one than the gap without."], "caution": "Some of these results are doubtful; see the notes after them.", "structure": {"cell": {"a": 4.247, "b": 16.581, "c": 5.731, "beta": 117.58}, "sites": [["U", "2a", 0, 0, 0], ["I", "4e", 0.4011, 0.162, 0.7202], ["O", "4e", 0.1635, 0.6306, 0.7439], ["O", "4e", 0.1816, 0.0554, 0.3013], ["O", "4e", 0.4214, 0.0642, 0.8883], ["O", "4e", 0.4443, 0.7261, 0.4964]], "relaxed_in": "r²SCAN", "starting_structure": "a measured one from the Crystallography Open Database"}, "values": {"refractive_index_at_long_wavelengths": 1.98, "electronic_permittivity": 3.91, "refractive_index_at_589_nm": 2.03, "refractive_index_at_589_nm_by_polarisation": {"at 58° from c": 1.91, "at 31° from a": 2.07, "along b": 2.09}, "birefringence_at_long_wavelengths": 0.166, "birefringence_at_589_nm": 0.188, "abbe_number": 27, "onset_of_direct_absorption_at_1_per_μm_eV": 4.32, "onset_above_band_gap_eV": 0.12, "onset_of_direct_absorption_at_10_per_μm_eV": 4.4, "direct_absorption_at_589_nm_per_μm": 0, "efficiency_of_an_ideal_solar_cell_0.5_μm_thick_by_direct_absorption_percent": 0.0}, "ground_state": {"method": "r²SCAN", "program": "dft", "energy_above_hull_meV_per_atom": 0, "magnetic_order": "none"}, "notes_on_the_results": {"notes": ["Every transition is moved up by 1.66 eV, which makes the least direct gap 4.27 eV, as in HSE06. The band gap in HSE06 is 4.21 eV, and without phonons nothing is absorbed between the two.", "The transition across r²SCAN's least direct gap, at Γ, is forbidden or nearly so: its Kane energy 2|p|²/m is under 0.01 eV. The first transition at that point whose mean Kane energy is 1 eV or more lies 1.92 eV higher.", "Some polarisation reaches 1 per μm at 4.31 eV, and at 4.40 eV all of them do, a spread of 0.09 eV. The first polarisation lies along b and the last at 39° from c, 90° apart.", "Up to 11 eV, the mean ε₂, smoothed, has peaks of 1.8 at 5.0 eV, 5.0 at 6.5 eV and 5.0 at 7.5 eV.", "Local fields, which are strong in a molecule or a molecular ion, would lower the index most along its bonds, and can halve the birefringence. With an empty 5f shell, the real absorption can begin far under HSE06's gap. UO₃'s begins about 1 eV under it (Wei et al., Chem. Sci. 16, 6744, 2025), and uranyl salts absorb from 2.5 eV (Skrodzki et al., Sci. Rep. 8, 11629, 2018), though our HSE06 gives UO₂F₂ a gap of 5.0 eV. If p, d or f levels of uranium and I form a band edge, spin–orbit coupling mixes them, which can brighten a weak or forbidden transition, though not one that parity forbids, and can shrink the spread between polarisations. r²SCAN misplaces the f levels of uranium, so the transitions from or to them are unreliable.", "Spin–orbit coupling, which is left out, narrows the least direct gap by 0.29 eV, and may move the onsets by as much.", "A uranyl group also absorbs light from about 2.5 eV (Skrodzki et al., 2018, Sci. Rep. 8, 11629), by an excitation within the group, which a band gap leaves out."]}, "run_times": {"this_property": ["HSE06 single point with band energies (22 atoms, 24 k-points, bands at 7 k-points): 3.4 min on 16 vCPUs (AMD EPYC).", "r²SCAN single point with independent-particle optics, 2 runs (22 atoms, 48 k-points): 53 s (1 k-point for the optics, 61 empty bands) and 10 min (97 empty bands) on 4 vCPUs (AMD EPYC).", "Together these used 99 vCPU-minutes."]}}